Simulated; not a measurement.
{"formula": "Cr6US8", "space_group": "R-3", "property": "Bader charges", "method": {"name": "r²SCAN, with Bader's analysis of the density", "program": "our DFT code", "known_error": "In our tests on over 100 crystals, our DFT code's and VASP's mean charges of an element differed by 0.01 e in the median, and by about 0.3 e at most, in perchlorates, where our DFT code's match a calculation with all the electrons."}, "notes": ["Sites are numbered by element in the order of the structure's list, and are given only where an element's atoms differ by 0.05 e or more.", "A range is over the atoms of one site, which the magnetic order or its distortion makes unlike.", "A Bader charge is not an oxidation state: in a salt it's usually smaller, and in an alloy it also counts how the atoms share the space.", "Our own script averages the atoms' charges, and gives any maximum of the density on a bond between two like atoms of a non-metal or metalloid to those atoms.", "Electrons between the atoms, as in an electride, count as an atom's unless the density has a maximum there.", "The values leave out spin–orbit coupling.", "The remaining notes are on the crystal's structure and ground state.", "A partly filled 5f shell has several states in r²SCAN, and a calculation can end in one that is up to 0.1 eV per atom above the lowest, with another gap and another ranking of the magnetic orders.", "The ground state's moments on uranium are the spins alone, without the orbital moments that spin–orbit coupling brings. The real moments on uranium, and their order, may be quite different, or they may vanish.", "r²SCAN puts the filled 5f levels of uranium too high and the empty ones too low, which can close a gap.", "Without a U, r²SCAN can turn an insulating sulfide or selenide with moments into a metal, as r²SCAN did GaV₄S₈ in our tests, though most such metals had no gap in HSE06 either.", "r²SCAN can give a metal moments that are too large, or that the real one lacks, and can choose the wrong order.", "r²SCAN's large moments on Cr made several metals' volumes over 5% too large in our tests.", "r²SCAN puts the magnetic metals Cr, Fe and Co too low in energy beside many of their compounds, so this crystal's energy above the hull may be too high."], "caution": "The crystal's structure or ground state is in some doubt; see the notes after the results.", "values": {"mean_charges_e": {"Cr": 1.14, "U": 2.03, "S": -1.11}, "charges_of_unlike_sites_e": {"Cr": {"from": 1.1, "to": 1.16}, "S1": -1.05, "S2": -1.12}, "mean_basin_volumes_Å3": {"Cr": 10.7, "U": 22.3, "S": 23.3}}, "structure": {"cell": {"a": 9.132, "c": 11.319}, "sites": [["Cr", "18f", 0.0228, 0.1946, 0.3931], ["U", "3a", 0, 0, 0], ["S", "6c", 0, 0, 0.2489], ["S", "18f", 0.0113, 0.3899, 0.2504]], "relaxed_in": "r²SCAN", "starting_structure": "a guess, made by putting other elements into another crystal's structure, and relaxing or resizing it with learned potentials"}, "ground_state": {"method": "r²SCAN", "program": "our DFT code", "energy_above_hull_meV_per_atom": 56, "magnetic_order": "antiferromagnetic"}, "notes_on_the_results": {"notes": ["The remaining notes are on the crystal's structure and ground state.", "In its magnetic order, a distortion strains the crystal by up to 1.2% and shifts atoms by up to 0.08 Å, which is averaged out in the structure that is given.", "Spin–orbit coupling takes the ground state's density of states at the Fermi level from 0.21 to 0.26 per eV per atom."]}, "run_times": {"this_property": ["Our DFT code, r²SCAN single point with Bader charges, with its SCF unconverged (30 atoms, 210 k-points, spin-polarised): 35 min on 16 vCPUs (AMD EPYC).", "Our DFT code, r²SCAN single point with Bader charges (30 atoms, 210 k-points, spin-polarised): 41 min on 32 vCPUs (Intel Xeon).", "Together these used 31 vCPU-hours."]}}